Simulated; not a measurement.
{"formula": "LaAgIn3", "space_group": "I4mm", "property": "optical response and colour of a metal", "method": {"name": "r²SCAN", "program": "dft", "known_error": "In our tests on 21 metals, its reflectance near 633 nm missed the measured one by 4 percentage points in the median, but by 19 to 28 in copper, TiN and AuAl₂, and in an earlier test by 38 in VN."}, "notes": ["The spectrum is that of independent particles, without local fields or spin–orbit coupling. The free electrons' damping isn't calculated, but taken as 0.1 eV. The transitions between bands are smeared by 0.1 eV, and their lifetimes, which would smooth peaks and dips, are left out.", "A reflectance is a flat surface's at normal incidence, and the colour is that of its mirror reflection in daylight. They and ε are means over polarisations. The film is free-standing and has that mean ε, and the sunlight is AM1.5G. The sphere is far smaller than the wavelength, and a value for a range is a mean over photon energy. The dip is the lowest clear local minimum from 390 to 750 nm, and its place is only rough.", "r²SCAN puts the filled d bands of Ag too high, so any transitions from them begin too low, in a true metal by some tenths of an eV. r²SCAN misplaces the f levels of La, so the transitions from or to them are unreliable.", "The lowest plasmon is taken as the first energy at which ε₁ rises through zero with an ε₂ under 2, or under 5 if that zero is sharp. The strongest peak of energy loss can lie far higher. Over 8 eV ε₁ often grazes zero, so the plasmon can be many eV wide, and another zero could have counted. Its energy hasn't been tested against measurement."], "structure": {"cell": {"a": 4.587, "c": 12.163}, "sites": [["La", "2a", 0, 0, 0], ["Ag", "2a", 0, 0, 0.379], ["In", "2a", 0, 0, 0.596], ["In", "4b", 0, 0.5, 0.2508]], "relaxed_in": "r²SCAN", "starting_structure": "a calculated one from the Alexandria database"}, "values": {"unscreened_plasma_energy_of_free_electrons_eV": 3.63, "least_unscreened_plasma_energy_over_polarisations_eV": 2.14, "polarisation_of_plasmon_and_onset": "across c", "lowest_plasmon_eV": 11.46, "interband_onset_eV": null, "reflectance_percent": {"450 nm": 60, "550 nm": 59, "633 nm": 59, "650 nm": 60}, "permittivity_at_633_nm": {"ε1": -3.2, "ε2": 24}, "dip_in_reflectance": {"wavelength_nm": 500, "reflectance_percent": 57}, "interband_ε2": {"0.5 eV": 64, "0.75 eV": 51, "1 eV": 30, "1.25 eV": 32, "1.5 eV": 35, "2 eV": 24, "3 eV": 17, "5 eV": 4.8}, "plasmonic_quality_−ε1/ε2_at_633_nm": 0.13, "colour_CIELAB": {"L*": 81, "a*": 2, "b*": -1, "C*": 2}, "sunlight_absorbed_by_an_opaque_piece_percent": 39, "daylight_through_a_10_nm_film_percent": 19, "width_of_hyperbolic_range_eV": 0.0, "absorption_of_a_small_sphere_in_water_um2_per_um3": {"400 to 700 nm": 12, "700 to 1350 nm": 4.1}, "mean_interband_ε2_from_800_to_2500_nm": 41}, "ground_state": {"method": "r²SCAN", "program": "dft", "energy_above_hull_meV_per_atom": 3, "magnetic_order": "none"}, "notes_on_the_results": {"notes": ["The free electrons' plasma energy is 3.63 eV (4.2 across c and 2.1 along c). The plasmon is given for light polarised across c, where the crystal conducts best. That polarisation's ε₁ first rises through zero at 0.46 eV, but with an ε₂ of 68 that is too damped to count as a plasmon. The lowest zero that is sharp, or has little loss, is the plasmon at 11.46 eV.", "Up to 8 eV, the mean ε₂ of the transitions between bands has a local peak of 70 at 0.6 eV. For light polarised across c, the ε₂ of the transitions between bands is already over 1 at 0.3 eV, the lowest energy that is looked at, so no onset is given. A clear window, in which it stays under 1 just above the plasmon, is looked for only where the plasmon lies under 5 eV.", "At 633 nm, by axis, ε is −5.6 + 25i across c and 1.8 + 23i along c. Depending on the polarisation, it reflects 62% across c and 55% along c, a contrast of 7 points.", "The absorption of a small sphere of it in water has no strong, clear peak between 0.5 and 5 eV, but rises to 95 μm² per μm³ by 5 eV. The sphere's plasmon needs ε₁ near −3.5 and a small ε₂.", "From 1.62 eV to 2.55 eV, ε₁ is negative for one polarisation and positive for another, and that is the widest of several such stretches. But to count as hyperbolic it has to be larger in size than ε₂ in both, and no such range is 0.05 eV wide. Within that stretch it comes nearest at 1.88 eV, where ε is −7.3 + 27i across c and 1.9 + 24i along c."]}, "run_times": {"this_property": ["r²SCAN single point with independent-particle optics (5 atoms, 512 k-points, 83 bands, k·p interpolation between the k-points): 59 s on 4 vCPUs (AMD EPYC)."]}}